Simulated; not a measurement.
{"formula": "BiMn2O5", "space_group": "Pbam", "property": "relaxed structure and ground state", "method": {"name": "r²SCANh", "program": "dft", "in_general": "The crystal is relaxed with density functional theory in a plane-wave PAW code, using r²SCANh, a hybrid of r²SCAN with a tenth of exact exchange, with spin. DFT starts from a learned potential's guess (PET-MAD or PET-OMat) where that lies near the starting structure, and from the starting structure too where the guess goes far. A few collinear magnetic orders are tried wherever a moment survives, and the relaxation keeps the starting symmetry unless such an order lowers it. All this is at 0 K, for perfectly ordered crystals, without zero-point energy, spin–orbit coupling, a Hubbard U or long-range dispersion forces. Here r²SCAN relaxes each crystal first and searches its magnetic orders. r²SCANh then relaxes it again on a coarser k-mesh, and its energy is corrected to the usual mesh by the change that r²SCAN shows between the two. That leaves an error of about 2 meV per atom in an insulator, and up to 20 in a metal. Where both functionals give a crystal no moments and a gap of over 0.15 eV, and r²SCAN shows that the coarser mesh displaces its structure, that is corrected in the same way.", "caveats": ["Spin–orbit coupling, which is left out, may narrow this gap. In our tests on 266 insulators with bismuth, pooled over methods from PBE and r²SCAN to hybrids and G₀W₀, it took 0.45 eV off the gap in the median, and up to 1.7."]}, "caution": "Some of these results are doubtful; see the notes after them.", "structure": {"cell": {"a": 7.551, "b": 8.522, "c": 5.726}, "sites": [["Bi", "4g", 0.1597, 0.3347, 0], ["Mn", "4e", 0, 0, 0.2602], ["Mn", "4h", 0.0929, 0.6494, 0.5], ["O", "4f", 0, 0.5, 0.2856], ["O", "4g", 0.1532, 0.0549, 0], ["O", "4h", 0.1432, 0.0734, 0.5], ["O", "8i", 0.1124, 0.8011, 0.2543]], "relaxed_in": "r²SCANh", "starting_structure": "a measured one from the Crystallography Open Database", "before_relaxation": {"space_group": "Pbam", "cell": {"a": 7.54, "b": 8.534, "c": 5.766}, "sites": [["Bi", "4g", 0.1597, 0.3357, 0], ["Mn", "4e", 0, 0, 0.262], ["Mn", "4h", 0.093, 0.646, 0.5], ["O", "4f", 0, 0.5, 0.281], ["O", "4g", 0.147, 0.075, 0], ["O", "4h", 0.147, 0.082, 0.5], ["O", "8i", 0.114, 0.824, 0.25]]}}, "values": {"volume_Å3_per_atom": 11.51, "density_g_per_cm3": 7.19, "formation_energy_eV_per_atom": -1.82, "band_gap_eV": 2.62, "least_direct_gap_eV": 2.69, "magnetic_order": "antiferromagnetic", "net_spin_moment_μB_per_formula_unit": 0.0, "largest_atomic_spin_moment_μB": 3.25}, "measured": ["Measured at an unlisted temperature: a = 7.540 Å, b = 8.534 Å and c = 5.766 Å (Niizeki and Wachi, Zeitschrift für Kristallographie 127, 173, 1968; COD 9008146). The relaxed volume is 0.7% smaller. In the measured cell, the relaxed fractional coordinates put every atom within 0.20 Å of its measured place."], "notes_on_the_results": {"notes": ["Relaxed BiMn₂O₅: space group Pbam, 32 atoms in the primitive cell, 11.51 Å³ per atom, 7.19 g/cm³", "Neighbours: Bi has 8 O (6 at 2.27 to 2.47 and 2 at 2.77 Å). Mn1 has 6 O (2 at 1.86, 2 at 1.90 and 2 at 1.94 Å) [MnO₆ octahedron, angles 80 to 98°]. Mn2 has 5 O (2 at 1.90, 2 at 1.92 and 1 at 2.10 Å) [MnO₅ square pyramid]. O1 and O2 have 2 Mn at 1.90 to 1.94 Å (100° apart) and 2 Bi at 2.35 to 2.47 Å. O3 has 3 Mn (2 at 1.86 and 1 at 2.10 Å, the nearest two 95° apart). O4 has 2 Mn at 1.90 and 1.92 Å (124° apart) and 2 Bi at 2.27 and 2.77 Å. The shortest Mn–Mn distance is 2.75 Å, Bi–Mn 3.29 Å and Bi–Bi 3.71 Å.", "DFT ends in this structure both from the starting structure and from a learned potential's guess.", "Formation energy: −1.820 eV per atom, from rhombohedral Bi (space group R-3m), antiferromagnetic δ-Mn (space group Im-3m, not its usual form) and O₂ molecules.", "Magnetism: antiferromagnetic, with no net moment. Spins are parallel out to 2.75 Å, and opposed in all of the Mn2–Mn2 pairs at 2.91 Å and in all of the Mn1–Mn1 pairs at 2.98 Å. The moments within atomic spheres, whose radii are about 0.4 of each atom's shortest bond and so grow with it, are Mn1 ±2.48, Mn2 ±3.25 μB. r²SCAN searched the magnetic orders from 45 collinear starts, and its best with opposed spins was then relaxed in r²SCANh, as were parallel spins. In r²SCANh it lies 14.2 meV per Mn below them. In r²SCAN itself, the best order with opposed spins lies 25 meV per Mn below parallel spins.", "This order shifts atoms by up to 0.01 Å, which is averaged out in the structure above.", "r²SCAN had relaxed the crystal to 11.55 Å³ per atom.", "Band gap (r²SCANh): 2.62 eV, indirect. The least direct gap is 2.69 eV. That is in the zone of the magnetic cell, which is twice as large as the crystal's primitive cell and folds its bands. Spin–orbit coupling, which is left out, may narrow this gap. In our tests on 266 insulators with bismuth, pooled over methods from PBE and r²SCAN to hybrids and G₀W₀, it took 0.45 eV off the gap in the median, and up to 1.7. On this structure r²SCAN's gap is 1.71 eV, and direct."]}, "run_times": {"this_calculation": ["The learned potential PET-OMat, first guess at the structure, which DFT may not use (32 atoms): 13 s on 4 vCPUs (AMD EPYC).", "r²SCAN single point, 20 runs (spin-polarised): from 16 s (32 atoms, 12 k-points) to 9.4 min (64 atoms, 64 k-points) on 4 vCPUs, summing to 29 min.", "r²SCAN single point, 40 runs (spin-polarised): from 6 s (32 atoms, 36 k-points, light settings) to 81 s (32 atoms, 120 k-points) on 16 vCPUs, summing to 17 min.", "r²SCAN single point (64 atoms, 64 k-points, spin-polarised): 4 s on one H100 GPU.", "r²SCAN relaxation, 2 runs (32 atoms, spin-polarised, 7 steps): 18 s (24 k-points) and 21 s (48 k-points) on 16 vCPUs (AMD EPYC).", "r²SCAN relaxation, 4 runs (spin-polarised): from 77 s (32 atoms, 24 k-points, 7 steps) to 2.3 min (32 atoms, 24 k-points, 6 steps) on 4 vCPUs (Intel Xeon), summing to 7.9 min.", "r²SCAN relaxation (64 atoms, 18 k-points, spin-polarised, 8 steps): 5 s on one H100 GPU.", "r²SCANh single point (64 atoms, 6 k-points, spin-polarised): 94 s on 32 vCPUs (Intel Xeon).", "r²SCANh single point (32 atoms, 12 k-points, spin-polarised): 78 s on 16 vCPUs (AMD EPYC).", "PBEsol+U single point, 8 runs (spin-polarised): from 11 s to 18 s (both of those: 32 atoms, 8 k-points) on 4 vCPUs (AMD EPYC), summing to 2.1 min.", "PBEsol+U search for the lowest filling of the orbitals, 2 runs (spin-polarised, light settings): 22 s (32 atoms, 8 k-points) and 57 s (64 atoms, 4 k-points) on 4 vCPUs (AMD EPYC).", "r²SCANh single point (64 atoms, 6 k-points, spin-polarised): 15 min on 32 vCPUs (Intel Xeon).", "r²SCANh single point (32 atoms, 12 k-points, spin-polarised): 3.8 min on 16 vCPUs (AMD EPYC).", "r²SCANh relaxation (64 atoms, 6 k-points, spin-polarised, 6 steps): 2.7 min on 32 vCPUs (AMD EPYC).", "r²SCANh relaxation (32 atoms, 12 k-points, spin-polarised, 6 steps): 8.5 min on 16 vCPUs (Intel Xeon).", "r²SCAN single point with band energies, 3 runs (64 atoms, 75 k-points, spin-polarised): from 2.0 min (bands at 27 k-points) to 2.5 min (bands at 59 k-points) on 16 vCPUs (AMD EPYC), summing to 6.8 min.", "r²SCANh single point with band energies (64 atoms, 8 k-points, bands at 3 k-points, spin-polarised): 3.1 min on 32 vCPUs (AMD EPYC).", "Together these used 25 vCPU-hours and 9 s of an H100."]}}